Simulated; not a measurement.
{"formula": "IrSb3", "space_group": "Im-3", "property": "the gap's shift by zero-point motion and by warming, and its slope", "method": {"name": "the gap with temperature, starting from the crystal as relaxed in r²SCAN", "program": "VASP 6.6.1; our DFT code; the learned potential PET-OMAD; the learned potential PET-MAD", "settings": {"functional": "r2SCAN"}, "run_in": "r²SCAN", "by_quantity": ["band gap: r²SCAN's gap plus its shift to 300 K, by r²SCAN's harmonic phonons, and in part a learned potential's expansion of a structure that it relaxed and DFT didn't", "slope of the gap with temperature, zero-point shift of the gap: r²SCAN's harmonic phonons, and in part a learned potential's expansion of a structure that it relaxed and DFT didn't"], "in_general": "Second-order perturbation theory (Allen, Heine and Cardona, non-adiabatic) shifts the ground state's band edges by PBEsol's or r²SCAN's harmonic phonons, corrected for long polar waves. Thermal expansion comes from a learned potential, which relaxes the crystal itself, and its effect from the ground state's method. Anharmonicity, spin–orbit coupling and excitons are omitted. PBE's zero-point shifts mostly lie within 25% of measured ones (Miglio and others, 2020), and slopes are usually too gentle. A run that names no functional takes r²SCAN where the tool allows that for the crystal, and otherwise PBEsol. In our tests on 15 crystals, r²SCAN's zero-point shifts were 40% over measured ones at the median. PBEsol's shifts are ABINIT's or Quantum ESPRESSO 7.5's, with our own pseudopotentials. r²SCAN's are VASP's, from displaced supercells. Our scripts join the sums and work out α, the expansion, supercells' force constants and, outside ABINIT, the longest waves."}, "values": {"zero-point_shift_of_the_gap_with_r²SCAN's_phonons_in_meV": -34, "shift_of_the_gap_at_300_K_from_the_static_crystal's_with_r²SCAN's_phonons_in_meV": -90, "change_of_the_gap_with_temperature_near_300_K_with_r²SCAN's_phonons_in_meV/K": -0.256, "change_of_the_gap_with_temperature_near_300_K_at_a_fixed_lattice_with_r²SCAN's_phonons_in_meV/K": -0.169, "zero-point_shift_of_the_gap_at_a_fixed_lattice_with_r²SCAN's_phonons_in_meV": -23, "shift_of_the_gap_at_300_K_at_a_fixed_lattice_with_r²SCAN's_phonons_in_meV": -61, "band_gap_at_300_K_with_r²SCAN's_phonons_in_eV": 0.27, "Fröhlich_coupling_α_of_the_more_strongly_coupled_carrier_with_r²SCAN's_phonons": 0.1}, "structure": {"cell": {"a": 9.327}, "sites": [["Ir", "8c", 0.25, 0.25, 0.25], ["Sb", "24g", 0, 0.1534, 0.3397]], "relaxed_in": "r²SCAN", "starting_structure": "a measured one from the Crystallography Open Database"}, "notes_on_the_results": {"notes": ["The gap with temperature, by the non-adiabatic theory of Allen, Heine and Cardona in VASP, with r²SCAN's electrons and harmonic phonons in the ground state's own cell. Between the ground state's band edges this calculation has a gap of 0.35 eV.", "At a fixed lattice, zero-point motion moves the valence edge (at Γ) by +12 meV and the conduction edge (at Γ) by −11, and so the gap by −23. At 300 K these are +32, −28 and −61 meV.", "For comparison, the long-range field of polar phonons alone would bind a hole by 1 meV (α = 0.066, with ⟨√m⟩² = 0.05 electron masses), and an electron by 2 meV (α = 0.11, with ⟨√m⟩² = 0.15 electron masses). That is Fröhlich's αħω, with ε∞ = 19.5, ε₀ = 25.2 and a mean polar phonon of 21 meV. The Born charges and ε∞ are by perturbation theory in our DFT code, with r²SCAN.", "The phonons' mean energy is 18 meV. The atoms' root mean square displacements along one axis at 0 and 300 K are, in pm: Sb 3.3 and 6.8; Ir 2.7 and 5.7.", "The thermal expansion is by the quasi-harmonic approximation to first order, in the learned potential PET-OMAD, on a structure that the potential relaxed and DFT didn't. Put on the ground state's own cell, it changes the volume by +0.27% at 0 K and +0.73% at 300 K. In r²SCAN that moves the gap by −11 and −29 meV, with a slope of −0.087 meV/K near 300 K. A second learned potential, PET-MAD, gives its own expansion, likewise of a structure that it relaxed, by which the gap in r²SCAN moves by −12 and −33 meV, with a slope of −0.098 meV/K. Such potentials' expansions are typically 10 to 20% off measurement.", "In all, the gap lies −34 meV from the static crystal's at 0 K, and −90 meV at 300 K. Near 300 K it changes by −0.256 meV/K: −0.169 by vibrations and −0.087 by expansion. With r²SCAN's static gap of 0.36 eV, that leaves 0.27 eV at 300 K.", "The phonons were calculated in one supercell, of 64 atoms and with one wave vector for its electrons, and interpolated to a mesh of 10×10×10, with a correction for longer polar waves. Halving that mesh moves the shifts at 0 and 300 K by 6 and 5 meV, and the slope by 0.01 meV/K. The gap is narrower than any on which the supercell's one wave vector has been tested, so that may screen the vibrations wrongly. Spin–orbit coupling is left out, which with Sb and Ir can change an edge and its shift."], "on_the_method": {"caveats": ["A second learned potential, PET-MAD, gives its own expansion, likewise of a structure that it relaxed, by which the gap in r²SCAN moves by −12 and −33 meV, with a slope of −0.098 meV/K. Such potentials' expansions are typically 10 to 20% off measurement."]}}, "run_times": {"this_calculation": ["Our DFT code, r²SCAN single point, 8 runs (16 atoms, 5×5×5 k-mesh): 7 to 8 s each on 4 vCPUs (AMD EPYC), summing to 60 s.", "Our DFT code, r²SCAN DFPT permittivity and Born charges with their ground state (16 atoms, 5×5×5 k-mesh, 9×9×9 k-mesh for the density and further k-points of its own for the field's response): 77 s on 16 vCPUs (AMD EPYC).", "The learned potential PET-OMAD, relaxation, and quasi-harmonic phonons in supercells (16-atom unit cell): 72 s on 4 vCPUs (AMD EPYC).", "Our DFT code, r²SCAN single point with band energies, 8 runs (16 atoms, 4×4×4 k-mesh): from 8 s (bands at 8 k-points) to 20 s (bands at 10 k-points) on 4 vCPUs, summing to 80 s.", "The learned potential PET-MAD, relaxation, and quasi-harmonic phonons in supercells (16-atom unit cell): 78 s on 4 vCPUs (AMD EPYC)."]}}